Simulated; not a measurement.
{"formula": "GeBrF", "space_group": "P2_1/m", "property": "electric field gradients and quadrupole couplings", "method": {"name": "r²SCAN+rVV10", "program": "dft", "known_error": "In our tests on 74 crystals, 83 quadrupole couplings of various elements lay typically 10% from the measured ones, and within 25% four times in five, though small ones can be far off."}, "notes": ["The gradients are for atoms at rest. Vzz is the tensor's principal value of largest size. A coupling is the size of eQVzz/h, for the isotope's tabulated quadrupole moment Q (Stone, IAEA, INDC(NDS)-0833, 2021).", "The remaining notes are on the crystal's structure and ground state.", "The gap of a halide in r²SCAN+rVV10 is typically 25 to 35% too narrow, by our tests."], "caution": "The crystal's structure or ground state is in some doubt; see the notes after the results.", "values": {"sites": {"Ge": {"Vzz_1e21_V_per_m2": -12.8, "asymmetry": 0.35, "isotope": "73Ge", "quadrupole_coupling_size_MHz": 60.5, "highest_NQR_line_MHz": 9.99}, "Br": {"Vzz_1e21_V_per_m2": 29.4, "asymmetry": 0.19, "Vzz_axis": "towards a neighbouring Ge", "isotope": "79Br", "quadrupole_coupling_size_MHz": 220, "highest_NQR_line_MHz": 110}, "F": {"Vzz_1e21_V_per_m2": 15.9, "asymmetry": 0.02}}}, "structure": {"cell": {"a": 5.019, "b": 5.426, "c": 5.9, "beta": 120.97}, "sites": [["Ge", "2e", 0.3322, 0.25, 0.172], ["Br", "2e", 0.2835, 0.25, 0.5688], ["F", "2a", 0, 0, 0]], "relaxed_in": "r²SCAN+rVV10", "starting_structure": "a calculated one from the Alexandria database"}, "ground_state": {"method": "r²SCAN+rVV10", "program": "dft", "energy_above_hull_meV_per_atom": 40, "magnetic_order": "none"}, "notes_on_the_results": {"notes": ["By Löwdin's projections, Br's p orbital along the axis of Vzz holds 1.56 electrons, and the two across it 1.87 each on average. These counts move charge from anions to cations, so they compare only between sites with like neighbours, and to about 0.03 electron. In our tests such counts followed large changes of a gradient, but not always those of about 10%.", "The remaining notes are on the crystal's structure and ground state.", "The crystal's relaxation moved far from the starting structure."]}, "run_times": {"this_property": ["r²SCAN+rVV10 single point with electric field gradients (6 atoms, 280 k-points): 21 s on 4 vCPUs (Intel Xeon).", "r²SCAN+rVV10 single point (6 atoms, 280 k-points): 15 s on 4 vCPUs (Intel Xeon).", "Together these used 2.4 vCPU-minutes."]}}